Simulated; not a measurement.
{"formula": "Cd", "space_group": "P6_3/mmc", "property": "sound speeds, the Debye temperature, and rough estimates of the thermal conductivity", "method": {"name": "Christoffel's equation for sound, starting from the crystal as relaxed in vdW-DF3-opt2", "program": "VASP 6.6.1", "run_in": "vdW-DF3-opt2", "by_quantity": ["Debye temperature, longitudinal speed of sound, transverse speed of sound: vdW-DF3-opt2, from the elastic constants"], "in_general": "The elastic constants, from strained cells in the ground state's own method, give the speeds and the Debye temperature. Cahill's model gives the conductivity of a glass, and Slack's formula a rough one for the crystal, with no scattering calculated and the anharmonicity guessed from Poisson's ratio. In our test on 51 measured crystals, with r²SCAN's elastic constants, Slack's was typically off by a factor of 2.6, either way. The ground state's own program gives the stresses. Our own scripts fit the elastic constants to them, and apply the published formulas."}, "values": {"longitudinal_sound_speed_of_a_polycrystal_in_km/s": 2.97, "shear_sound_speed_of_a_polycrystal_in_km/s": 1.52, "Debye_mean_of_the_sound_speeds_in_km/s": 1.66, "highest_sound_speed_in_any_direction_in_km/s": 3.56, "lowest_sound_speed_in_any_direction_in_km/s": 1.26, "acoustic_impedance_of_a_polycrystal_in_MRayl": 25.5, "Debye_temperature_from_the_elastic_constants_in_K": 177, "least_lattice_thermal_conductivity_at_300_K_by_Cahill's_model_in_W/(m_K)": 0.42, "lattice_thermal_conductivity_at_300_K_by_Slack's_formula_in_W/(m_K)": null}, "structure": {"cell": {"a": 2.97, "c": 5.702}, "sites": [["Cd", "2c", "1/3", "2/3", 0.25]], "relaxed_in": "vdW-DF3-opt2", "starting_structure": "a measured one from the Crystallography Open Database"}, "notes_on_the_results": {"notes": ["Sound, from the elastic constants by VASP's vdW-DF3-opt2: in a polycrystal 2.97 km/s lengthwise and 1.52 in shear, from a bulk modulus of 49.1 GPa, a shear modulus of 19.9 GPa and a density of 8.57 g/cm³. Its acoustic impedance is 25.5 MRayl.", "The three waves' speeds in km/s are 3.56, 1.83 and 1.26 along a; 2.37, 1.26 and 1.26 along c. Over all directions they range from 1.26 to 3.56.", "Debye temperature: 177 K, from a mean speed of 1.66 km/s, which is over the single crystal's directions and weights the slowest waves most.", "Cahill's model gives 0.42 W/(m K) at 300 K for the conductivity that its lattice would have as a glass, which is roughly the least that it could have.", "In vdW-DF3-opt2 it is a metal, whose electrons carry and scatter heat, so Slack's estimate is left out."]}, "run_times": {"this_calculation": ["The learned potential PET-OMat, finite-difference Hessian to precondition DFT's relaxation, 4 runs (2 atoms): 1 to 10 s each on 4 vCPUs (AMD EPYC), summing to 21 s.", "VASP, vdW-DF3-opt2 relaxation in a fixed cell for the elastic constants, 4 runs (2 atoms, 10,935 k-points): from 61 s (1 step) to 9.2 min (3 steps) on 16 vCPUs (AMD EPYC), summing to 20 min.", "Together these used 5.4 vCPU-hours."]}}